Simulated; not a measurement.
{"formula": "Mo3Cr2MnB4", "space_group": "Amm2", "property": "surface energy and work function", "of": {"face": "(0 1 0)", "terminations": ["Mo, with 2 Cr at 0.59 Å beneath it as cut", "B, with MoMnB2 at 0.92 Å beneath it as cut"]}, "method": {"name": "r²SCAN on a slab", "program": "dft", "known_error": "In our r²SCAN tests on four faces of Fe and Ni, work functions were 0.25 to 1.0 eV too low, and Fe's mean surface energy matched measurement; other magnets' are untested."}, "notes": ["The surface stress is rough: in our test on one face of a metal, it went from 0.8 to 1.9 N/m with the mesh and the thickness.", "The moments are sizes, for each element's outermost atoms, however deep those lie. Each is within a sphere whose radius is about 0.4 of its atom's shortest bond, so a change in that bond at the face changes the value by that alone.", "The slab's two sides differ, so its energy and stress are their means, and any pair of numbers is in the order of the terminations.", "The slab is bare and stoichiometric. A learned potential (PET-OMat) chose its cut and starting positions, from which r²SCAN relaxed it, with its middle held. A reconstruction may have been missed, and no other thickness was tried.", "The remaining notes are on the crystal's structure and ground state.", "r²SCAN puts the magnetic metals Cr, Fe and Co too low in energy beside many of their compounds, so one that has been made can seem unstable, most of all where that element is among its competing phases.", "r²SCAN can give a metal moments that are too large, or that the real one lacks, and can choose the wrong order."], "caution": "Some of these results are doubtful; see the notes after them.", "structure": {"cell": {"a": 3.097, "b": 8.17, "c": 8.089}, "sites": [["Mo", "2a", 0, 0, 0], ["Mo", "4d", 0, 0.1778, 0.3254], ["Cr", "4e", 0.5, 0.2487, 0.5749], ["Mn", "2a", 0, 0, 0.6487], ["B", "2b", 0.5, 0, 0.2115], ["B", "2b", 0.5, 0, 0.4461], ["B", "4e", 0.5, 0.1124, 0.8188]], "relaxed_in": "r²SCAN", "starting_structure": "a calculated one, made by putting other elements into a structure from the Materials Project or the Crystallography Open Database and relaxing it with the learned potential PET-OMat", "slab": {"atoms": 40, "thickness_A": 16.3, "surface_cell": {"a": 3.1, "b": 8.09, "gamma": 90.0}}}, "values": {"mean_surface_energy_J_per_m2": 3.37, "work_function_eV": [4.63, 5.16], "mean_tensile_surface_stress_averaged_over_directions_N_per_m": 2.7, "outer_atoms_move_out_from_slab_middle_A": [{"Mo": -0.1}, {"B": -0.18}], "moment_within_spheres_of_topmost_atoms_μB": [{"Cr": {"least": 2.17, "greatest": 2.74}, "Mn": 2.68}, {"Cr": {"least": 0.51, "greatest": 0.89}, "Mn": 3.0}], "their_moment_within_spheres_in_the_crystal_μB": [{"Cr": 0.32, "Mn": 2.79}, {"Cr": 0.32, "Mn": 2.79}]}, "ground_state": {"method": "r²SCAN", "program": "dft", "energy_above_hull_meV_per_atom": 59, "magnetic_order": "antiferromagnetic"}, "notes_on_the_results": {"notes": ["The slab was started in the crystal's magnetic order, and no other was tried, but the spins of some Cr atoms near a face turned over.", "The cut breaks 24.0 Mo–B (2.31 to 2.34 Å), 16.0 Cr–B (2.27 to 2.36 Å), 12.0 Mo–Mo (2.91 to 3.01 Å), 8.0 Cr–Mn (2.62 Å), 8.0 Mo–Cr (2.64 Å) and 8.0 Mo–Mn (2.99 to 3.00 Å) bonds per nm², for the two new faces together.", "Another cut of this face gives 3.31 J/m², as the mean of its two sides.", "Another cut of this face gives 3.56 J/m²."]}, "run_times": {"this_property": ["The learned potential PET-OMat, first guess at the structure, which DFT may not use (20 atoms): 8 s on 4 vCPUs (AMD EPYC).", "The learned potential PET-OMat, screening and relaxations of candidate slabs, 4 runs: from 49 s (at most 96 atoms, 1 face) to 2.9 min (at most 96 atoms, 8 faces) on 16 vCPUs (AMD EPYC), summing to 8.2 min.", "r²SCAN relaxation in a fixed cell, 7 runs (spin-polarised, cell with vacuum): from 3.2 min (40 atoms, 48 k-points, 5 steps) to 19 min (80 atoms, 30 k-points, 6 steps) on 16 vCPUs, summing to 68 min.", "r²SCAN single point, 2 runs (120 atoms, 35 k-points, spin-polarised, cell with vacuum): 9.8 to 16 min each on 32 vCPUs (Intel Xeon).", "r²SCAN single point, 9 runs (spin-polarised): from 32 s (20 atoms, 1,008 k-points) to 7.2 min (40 atoms, 126 k-points, cell with vacuum) on 16 vCPUs, summing to 33 min.", "Together these used 43 vCPU-hours.", "These runs were for 7 cuts of its faces together."]}}